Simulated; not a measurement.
{"formula": "Ag2CO3", "space_group": "P2_1/m", "property": "point defect", "of": {"defect": "Ag vacancy"}, "method": {"name": "HSE06 supercell at one k-point, with the atoms held where r²SCAN left them after a search in PBEsol, and corrected for its size", "program": "VASP 6.6.1, with our DFT code for the band gap and the permittivities, and pydefect 0.10.1 for the correction"}, "notes": ["Charges from +1 to −1 were calculated, in a supercell of 72 atoms whose images lie 9.8 Å apart. There, at one mean-value k-point, away from Γ, VASP relaxed eight defect structures with PBEsol, and then, with r²SCAN, the best at each charge that the defect held. A relaxation stops, often at its first step in the second functional, once it is predicted to gain under 4 meV more in the first or 8 meV in the second, and that gain is counted. One that runs out of steps may have up to 50 meV left. The size correction (after Kumagai and Oba) uses a static permittivity taken as 8.9 to 16.7 by axis. In our DFT code's perturbation theory with r²SCAN a polar vibration is too near zero in frequency to fix the permittivity, and that vibration is taken as real and very soft.", "A shallow level's depth isn't the hybrid's own, since the model takes its mass and permittivity from the study in r²SCAN.", "The remaining notes are on the crystal's structure and ground state.", "r²SCAN puts Cu's and Ag's filled d levels too high, so such a compound's gap is typically 0.8 to 1.5 eV too narrow, and can close."], "caution": "Some of these results are doubtful; see the notes after them.", "values": {"host_band_gap_eV": 1.88, "stable_charges": [0, -1], "transition_levels": [{"charges": "0/-1", "above_valence_band_eV": 0.11, "below_conduction_band_eV": 1.77, "kind": "shallow acceptor"}]}, "structure": {"cell": {"a": 3.182, "b": 9.643, "c": 4.901, "beta": 93.57}, "sites": [["Ag", "4f", 0.2359, 0.0716, 0.2007], ["C", "2e", 0.7958, 0.25, 0.715], ["O", "2e", 0.9721, 0.25, 0.9607], ["O", "4f", 0.2915, 0.6348, 0.4066]], "relaxed_in": "r²SCAN", "starting_structure": "a measured one from the Crystallography Open Database"}, "ground_state": {"method": "r²SCAN", "program": "our DFT code", "energy_above_hull_meV_per_atom": 0, "magnetic_order": "none"}, "notes_on_the_results": {"notes": ["VASP then ran HSE06 on two of the defect's structures and on the perfect cell, with the atoms held. Those are the states that were stable in r²SCAN or might become so, and the hybrid hasn't tested any other charge. The valence-band top is the perfect cell's highest level, moved by r²SCAN's step from its k-point to the true top, and the gap of 1.9 eV is HSE06's by our DFT code.", "As the Fermi level rises through the gap, the defect's charge goes from 0 to −1. (0/−1) is shallow: no deeper state of its hole was found, and a hydrogen-like model with a calculated band mass of 1.2 free-electron masses binds it by roughly 0.11 eV. No positive state was found to be stable in the gap.", "Counting from the valence-band top, the study from r²SCAN's energies, in the same gap, has (0/−1) shallow, about 0.11 eV from the valence-band top by a hydrogen-like model.", "At a charge of −1, its 4 nearest O (at first 2.22 to 2.70 Å away) move about 0.05 Å outwards.", "In HSE06 some of the charge is in a band at a charge of 0, so that state is left out.", "These further numbers aren't settled. A state at a charge of 0 isn't counted, since some of the charge is in a band. If it is counted, then by HSE06's own states, at 0 and −1, (0/−1) lies 0.11 eV above the valence-band top. The energy of so spread a hole depends on the cell. At its one k-point, the perfect crystal's highest filled level lies 0.21 eV below the valence-band top, and the hole gains up to 0.15 eV by exchange with itself."], "on_the_method": {"known_error": "This sort of defect wasn't checked systematically, but donors' levels deeper than 0.1 eV were 0.3 eV from measured ones on average, and anion vacancies' 0.5 eV."}}, "run_times": {"this_property": ["Our DFT code, r²SCAN single point (12 atoms, 56 k-points): 8 s on 4 vCPUs (Intel Xeon 6975P-C).", "Our DFT code, HSE06 single point with band energies (12 atoms, 108 k-points, bands at 5 k-points): 65 s on 16 vCPUs (AMD EPYC).", "Our DFT code, r²SCAN single point with band energies (12 atoms, 135 k-points, bands at 4 k-points): 7 s on 4 vCPUs (Intel Xeon).", "Our DFT code, r²SCAN DFPT Γ-point phonons, permittivity and Born charges with their ground state (12 atoms, 96 k-points, further k-points of its own for the field's response): 5.8 min on 4 vCPUs (Intel Xeon Platinum 8375C).", "Our DFT code, r²SCAN DFPT Γ-point phonons with their ground state (12 atoms, 432 k-points): 5 s on one H100 GPU.", "pydefect, finite-size charge corrections, 8 runs: 1 to 3 s each on 4 vCPUs (AMD EPYC), summing to 18 s.", "Its runs, timed or not, include those on the perfect crystal, and the semilocal search for the defect's structures."]}}